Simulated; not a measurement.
{"formula": "Y3MnO6", "space_group": "Cmc2_1", "property": "spontaneous polarisation and its reversal", "method": {"name": "r²SCAN+U (U = 1.7 eV on Mn), by the Berry phase along a path from a relaxed non-polar structure, at 0 K", "program": "The DFT code, with our own scripts for that structure, the path, the branch and the barrier", "known_error": "In our tests on 22 ferroelectric phases, the polarisation at 0 K was typically 28% from the one measured at finite temperature and usually too high, by half or more in all five with barriers under 5 meV per atom. At worst it was 6.6 times the measured one in SrBi₂Ta₂O₉ and 3.5 times in Sn₂P₂S₆, or 1.9 and 2.3 times other published values, which we took up only after seeing those misses. No measurement tests the barrier or the field."}, "notes": ["The polarisation by this route is the change from the reference, a non-polar structure halfway to the reversed crystal, on the one branch that the Berry phase follows over 10 points of a path from there to the crystal, which are interpolated and not relaxed. It is the charge that this route carries, and one that moves other atoms, or turns whole molecules, can give another size or the opposite sign.", "The reference is the top of the path. Another route could be easier.", "References were sought only in the crystal's primitive cell. An antipolar order that needs a larger cell wasn't tried, and could lie far lower, even below the crystal.", "The remaining notes are on the crystal's structure and ground state.", "In our tests on oxides, the gap in r²SCAN with a U missed measured ones by 0.5 eV on average, and was about as often too wide as too narrow.", "r²SCAN+U can choose the wrong magnetic order, or give one to a crystal that really has none."], "caution": "Some of these results are doubtful; see the notes after them.", "structure": {"cell": {"a": 8.972, "b": 10.801, "c": 5.384}, "sites": [["Y", "4a", 0, 0.105, 0], ["Y", "8b", 0.2058, 0.3832, 0.0557], ["Mn", "4a", 0, 0.3571, 0.5654], ["O", "4a", 0, 0.2796, 0.2575], ["O", "4a", 0, 0.4801, 0.8429], ["O", "8b", 0.1497, 0.253, 0.7452], ["O", "8b", 0.1581, 0.0144, 0.2789]], "relaxed_in": "r²SCAN+U (U = 1.7 eV on Mn)", "starting_structure": "a guess, made by putting other elements into a known structure and scaling its cell"}, "values": {"spontaneous_polarisation_μC_per_cm2": null, "switching_barrier_upper_bound_meV_per_atom": 91.0, "polar_well_depth_upper_bound_meV_per_atom": null, "ideal_switching_field_upper_bound_MV_per_cm": null, "polarisation_by_this_route_μC_per_cm2": 12.8, "its_components_along_the_axes_μC_per_cm2": {"c": 12.8}, "quanta_between_branches_μC_per_cm2": {"c": 33.1}, "shifts_along_the_polarisation_Å": {"Y1": -0.13, "Y2": 0.17, "Mn": 0.22, "O1": -0.15, "O2": 0.37, "O3": -0.13, "O4": 0.02}, "reference_band_gap_eV": 1.2, "reference_energy_above_the_crystal_meV_per_atom": null, "reference_structure": {"space_group": "P2_1/m", "cell": {"a": 6.751, "b": 5.492, "c": 7.228, "beta": 104.07}, "sites": [["Y", "2e", 0.0907, 0.25, 0.3038], ["Y", "2e", 0.6125, 0.25, 0.8915], ["Y", "2e", 0.6432, 0.25, 0.4213], ["Mn", "2e", 0.1396, 0.25, 0.8806], ["O", "2a", 0, 0, 0], ["O", "2c", 0, 0, 0.5], ["O", "4f", 0.3206, 0.01, 0.8467], ["O", "4f", 0.3556, 0.0039, 0.3347]]}}, "ground_state": {"method": "r²SCAN+U", "program": "dft", "energy_above_hull_meV_per_atom": 80, "magnetic_order": "antiferromagnetic"}, "notes_on_the_results": {"notes": ["Those differ slightly, which adds to the error of any difference between the runs, and can by itself fail a check.", "The polarisation is given as this route's and not as the crystal's, since the route carries so little charge for its barrier that a field is unlikely to drive it.", "Relaxed with its symmetry held, the reference came out 91.0 meV per atom above the crystal. It is given with its own axes, origin and order of sites.", "The shifts of the crystal's sites run from the reference to the crystal, and are measured from the mean of the O atoms. The largest shift in any direction is 0.91 Å, of O.", "The ideal field, which is too unsure to be given as a value, came out as 164 MV/cm, from the path's steepest slope of the energy against the polarisation, with the whole crystal turning over at once. Real crystals switch at far lower fields, by moving the walls between domains, if they don't break down first.", "The path has a gap at every point that was calculated.", "Another reference, in space group C2/c, lies 91.5 meV per atom above the crystal. Its unrelaxed path's barrier is 91.5 meV per atom. It gives the same polarisation.", "With a U this crystal's electrons have several states, which weren't searched again in the reference. That could therefore lie lower, so its energy, the well's depth and the field aren't given as values. Where a reference slides back into the crystal, it is relaxed again from a symmetric filling of the orbitals, which can leave it tens of meV per atom too high.", "The remaining notes are on the crystal's structure and ground state.", "The crystal's relaxation moved far from the starting structure.", "In rougher runs, whose k-points may differ, another magnetic order lies only 3.0 meV per Mn above the one that is given, and has a gap in r²SCAN+U that is about 0.4 eV narrower."]}, "run_times": {"this_property": ["r²SCAN+U relaxation, 2 runs (20 atoms, 48 k-points, spin-polarised): 40 s (8 steps) and 51 s (9 steps) on 16 vCPUs (AMD EPYC).", "r²SCAN+U single point, 2 runs (20 atoms, spin-polarised): 54 s (180 k-points) and 61 s (150 k-points) on 16 vCPUs (AMD EPYC).", "r²SCAN+U single point with band energies, 5 runs (20 atoms, spin-polarised): from 53 s (150 k-points, bands at 30 k-points) to 90 s (150 k-points, bands at 151 k-points) on 16 vCPUs (AMD EPYC), summing to 5.9 min.", "r²SCAN+U single point with Berry-phase polarisation, 4 runs (20 atoms, spin-polarised): from 84 s (80 k-points) to 2.0 min (96 k-points) on 16 vCPUs (AMD EPYC), summing to 7.0 min.", "r²SCAN+U single point with Berry-phase polarisation, 20 runs (20 atoms, spin-polarised): from 17 s (80 k-points) to 42 s (96 k-points) on 16 vCPUs (AMD EPYC), summing to 10 min.", "Together these used 7.1 vCPU-hours."]}}